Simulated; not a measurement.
{"formula": "CoTiTeO6", "space_group": "P-31c", "property": "electronic permittivity and Born charges", "method": {"name": "HSE06 perturbation theory, with the ions held, on the structure from r²SCAN+U (U = 2.3 eV on Co and 1.4 eV on Ti), in its magnetic order", "program": "dft", "known_error": "In our tests of HSE06 on 15 magnetic insulators, beside four in which it gave no value or didn't finish, the electronic permittivity was typically 6% from the measured one, and no crystal's mean error was much over 10%, except in two compounds of Eu, whose values were 20 and 51% too high."}, "notes": ["The indices and the reflectance, at normal incidence, hold well below the gap and above the vibrations, and the polarisability is by Clausius and Mossotti's relation. A single permittivity is a mean over directions, and the single index and the reflectance follow from the mean electronic permittivity. The principal indices are listed lowest first, and the birefringence is their spread.", "Tensors have x along a and y in the plane of a and b, and a Born tensor is that of the atom at its site's listed position, with a row for each direction of the field.", "The structure's stability wasn't tested in HSE06.", "The values leave out spin–orbit coupling.", "The remaining notes are on the crystal's structure and ground state.", "In our tests on oxides, the gap in r²SCAN with a U missed measured ones by 0.5 eV on average, and was about as often too wide as too narrow.", "r²SCAN+U can choose the wrong magnetic order, or give one to a crystal that really has none."], "structure": {"cell": {"a": 5.093, "c": 8.925}, "sites": [["Co", "2b", 0, 0, 0], ["Ti", "2c", "1/3", "2/3", 0.25], ["Te", "2d", "2/3", "1/3", 0.25], ["O", "12i", 0.006, 0.358, 0.6333]], "relaxed_in": "r²SCAN+U (U = 2.3 eV on Co and 1.4 eV on Ti)", "starting_structure": "a calculated one from the Alexandria database"}, "values": {"electronic_permittivity": 4.45, "refractive_index": 2.11, "principal_refractive_indices": [1.92, 2.199, 2.199], "birefringence": 0.279, "reflectance_below_the_gap": 0.127, "electronic_polarisability_Å3_per_formula_unit": 12.8, "electronic_permittivity_tensor": [[4.83, 0, 0], [0, 4.83, 0], [0, 0, 3.68]], "born_charges_e": [{"site": "Co", "mean": 2.61, "tensor": [[2.44, 0.09, 0], [-0.09, 2.44, 0], [0, 0, 2.94]]}, {"site": "Ti", "mean": 5.28, "tensor": [[6.17, 0, 0], [0, 6.17, 0], [0, 0, 3.49]]}, {"site": "Te", "mean": 5.11, "tensor": [[5.96, 0, 0], [0, 5.96, 0], [0, 0, 3.42]]}, {"site": "O", "mean": -2.17, "tensor": [[-2.95, -0.41, 0.54], [-0.32, -1.91, -0.33], [0.5, -0.46, -1.64]]}]}, "ground_state": {"method": "r²SCAN+U", "program": "dft", "energy_above_hull_meV_per_atom": 51, "magnetic_order": "antiferromagnetic"}, "run_times": {"this_property": ["HSE06 single point (18 atoms, 32 k-points, spin-polarised): 93 s on 16 vCPUs (Intel Xeon).", "HSE06 DFPT permittivity and Born charges with their ground state (18 atoms, 32 k-points, further k-points of its own for the field's response, spin-polarised): 4.5 min on 32 vCPUs (Intel Xeon).", "Together these used 2.8 vCPU-hours."]}}